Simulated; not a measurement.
{"formula": "Ni3Al7", "space_group": "Im-3m", "property": "electric field gradients and quadrupole couplings", "method": {"name": "r²SCAN", "program": "our DFT code", "known_error": "In our tests on 74 crystals, 83 quadrupole couplings of various elements lay typically 10% from the measured ones, and within 25% four times in five, though small ones can be far off."}, "notes": ["The gradients are for atoms at rest. Vzz is the tensor's principal value of largest size. A coupling is the size of eQVzz/h, for the isotope's tabulated quadrupole moment Q (Stone, IAEA, INDC(NDS)-0833, 2021). A site's number counts its element's sites in the structure's order.", "The gradient at Ni is less sure than the known error says. In our repeats of gradients over 0.3 × 10²¹ V/m² that passed our other checks, our DFT code's and VASP's sizes differed by over a quarter at 17 of 48 sites of Ni and 12 of 44 of Ir, against 4% of all others."], "caution": "Some of these results are doubtful; see the notes after them.", "structure": {"cell": {"a": 8.31}, "sites": [["Ni", "12e", 0.3488, 0, 0], ["Al", "12d", 0.25, 0, 0.5], ["Al", "16f", 0.1598, 0.1598, 0.1598]], "relaxed_in": "r²SCAN", "starting_structure": "a calculated one from the Alexandria database"}, "values": {"sites": {"Ni": {"Vzz_1e21_V_per_m2": -1.42, "asymmetry": 0.0, "isotope": "61Ni", "quadrupole_coupling_size_MHz": 5.54, "highest_NQR_line_MHz": 2.77}, "Al1": {"Vzz_1e21_V_per_m2": -5.34, "asymmetry": 0.0, "Vzz_axis": "along ⟨100⟩", "isotope": "27Al", "quadrupole_coupling_size_MHz": 18.9, "highest_NQR_line_MHz": 5.67}, "Al2": {"Vzz_1e21_V_per_m2": 1.69, "asymmetry": 0.0, "Vzz_axis": "along ⟨111⟩ (towards a neighbouring Al)", "isotope": "27Al", "quadrupole_coupling_size_MHz": 6.0, "highest_NQR_line_MHz": 1.8}}}, "ground_state": {"method": "r²SCAN", "program": "our DFT code", "energy_above_hull_meV_per_atom": 34, "magnetic_order": "none"}, "notes_on_the_results": {"notes": ["By Löwdin's projections, Al1's p orbital along the axis of Vzz holds 0.91 electrons, and the two across it 0.59 each on average; Al2's p orbital along the axis of Vzz holds 0.67 electrons, and the two across it 0.80 each on average. These counts move charge from anions to cations, so they compare only between sites with like neighbours, and to about 0.03 electron. In our tests such counts followed large changes of a gradient, but not always those of about 10%.", "At Ni, a coarser mesh of k-points may change the gradient by up to a quarter, or by 0.04 × 10²¹ V/m² where it is small."]}, "run_times": {"this_property": ["Our DFT code, r²SCAN single point with electric field gradients (20 atoms, 9×9×9 k-mesh): 7 s on 16 vCPUs (AMD EPYC).", "Our DFT code, r²SCAN single point with electric field gradients (20 atoms, 7×7×7 k-mesh): 12 s on 4 vCPUs (AMD EPYC).", "Our DFT code, r²SCAN single point (20 atoms, 7×7×7 k-mesh): 18 s on 4 vCPUs (AMD EPYC).", "Together these used 3.9 vCPU-minutes."]}}